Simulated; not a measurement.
{"fragment": "CCC", "formula": "C3", "face": "IrAl(110)", "about": "Part of a survey of atoms and small clusters of C, B, Si and P, some with N or O, which a precursor or co-reactant might leave in the thermal atomic layer deposition of IrAl on itself. The slab was cut from the crystal at rev-vdW-DF2's lattice (a = 3.006 Å), and is 6.5 Å thick, with its lowest 50% of atoms held and Al and Ir outermost. In rev-vdW-DF2 it had the lowest surface energy, by only 1 to 3%, of 8 endings of 5 low-index faces that aren't polar, each in its smallest cell, at chemical potentials midway between those of the film's equilibria with its two neighbouring solids. In rev-vdW-DF2's tests of this slab with Cl, CO and an adatom, a finer k-mesh than the energies' moved an energy of adsorption by up to 0.04 eV (2.2%), a wider cell (where the site was the same) by 0.02 eV (1.0%), and more held layers by 0.08 eV (4.1%), where the percentages are of those energies' mean size.", "method": "Plane-wave PAW DFT. rev-vdW-DF2 made the structures and vibrations, from starts that learned potentials proposed, and r²SCAN+rVV10, optB88-vdW and RPBE are single points on those structures. optB88-vdW is close kin to rev-vdW-DF2, so their agreement shows little, and RPBE has no dispersion, so it binds large fragments too weakly. A star marks what is adsorbed. Each fragment is alone in its cell on a clean face, where a film that grows is crowded and rough. Energies are electronic, with no zero-point energy unless they say so. The slab is Al32Ir32, with its lowest 32 atoms held, in a cell of 1.02 nm² by 22.5 Å, with a dipole correction. Its k-mesh is 2×2 shifted for structures and 3×3 for energies, which are extrapolated from a Gaussian smearing of 0.2 eV. Each energy had a search for lower electronic states. rev-vdW-DF2's also tested for a magnet, and the other methods have spin only where it found one. Free molecules and solids were relaxed in rev-vdW-DF2 too, in cells and meshes of their own, and each method has one cutoff for them and the slab. Atoms count as bonded within 1.22 times the sum of their covalent radii plus 0.1 Å, and hollows of different stacking aren't told apart. Wavenumbers are with the slab held still, so by the reduced mass the stretch of a bond to one of its atoms is too low, by up to about half where that atom is much the lighter.", "search": "The learned potential PET-MAD relaxed 112 starts, which were made by docking it at random sites. It then tried 64 changes to the lowest. Another learned potential relaxed 144 more starts. DFT relaxed 5 of the proposed structures.", "known_errors": ["Against 9 binding energies of H, O and small molecules on Ru, Rh and Ir, derived from measurements, the mean absolute error was 0.33 eV (29% of the mean size) in rev-vdW-DF2, 0.49 (43%) in r²SCAN+rVV10, 0.33 (29%) in optB88-vdW and 0.29 (25%) in RPBE. In rev-vdW-DF2, all of them were too strong. RPBE's error is mostly that of NH₃ and two alkanes, which it binds too weakly or not at all. In rev-vdW-DF2, 7 differences between them of over 0.2 eV (0.61 on average) were 25% off, and 100% had the right sign. So rev-vdW-DF2 missed our pass mark (0.2 eV and 25%, with differences under 50% off and 85% right in sign). Trends between faces are barely tested. No measured case had a halogen, a precursor or a large ligand, or was on Mo or a compound.", "No measured case had B, Si, P, a bare cluster or a C–C scission, and the error in an energy of formation grows with each atom.", "A random 75 early fragments were searched again, about three times as hard and from another seed. In rev-vdW-DF2 that found a state over 0.1 eV lower (3% of a mean formation energy) in 6 of them, by at most 0.8 eV. The larger ones among them had had about 50 to 65 starts on PET-MAD, where later ones have 112."], "first_starts_that_became_something_else_on_PET-MAD": {"cyclo[CCC]*": 2}, "formation_energy_eV": {"reaction": "3 CH4(g) → CCC* + 6 H2(g)", "rev-vdW-DF2": 6.14, "r²SCAN+rVV10": 6.59, "optB88-vdW": 6.17, "RPBE": 6.89, "range": "0.75 eV, 12% of their mean size (0.45 eV without RPBE)", "signs": "agree"}, "formation_energy_per_atom_eV": {"rev-vdW-DF2": 2.05, "r²SCAN+rVV10": 2.2, "optB88-vdW": 2.06, "RPBE": 2.3}, "in_rev-vdW-DF2": {"bonded": "C to 1 Ir (×2)", "bonds_to_the_slab_Å": {"C1–Ir(s)": [1.86], "C3–Ir(s)": [1.86]}, "own_bonds_Å": {"C1–C2": 1.33, "C2–C3": 1.33}, "bader_charge_e": -0.88, "bader_charges_e": {"C1": -0.39, "C2": -0.1, "C3": -0.39}, "work_function_eV": {"clean": 5.22, "with_it": 5.21}, "d_band_centre_of_the_bonded_atoms_when_clean_eV": -1.69, "largest_move_of_a_slab_atom_Å": 0.2, "wavenumbers_cm-1": "64 310 338 427 431 484 605 1412 1507", "poses_and_their_eV_above_it_on_the_structures_mesh": [["C to 1 Ir (×2)", 0.0], ["C to 1 Al and 2 Ir; C to 1 Al; C to 1 Al and 1 Ir", 0.08], ["C to 1 Al and 2 Ir (×2); C to 1 Ir", 0.17]], "structure_Å": "C1 0.00 0.00 1.48; C2 0.93 -0.66 2.15; C3 1.87 -1.32 1.48; Ir(s) -0.84 0.60 -0.07; Ir(s) 2.71 -1.92 -0.07"}, "run_times": ["a search for a fragment's poses with the learned potential PET-MAD (67 atoms): 290 s on 16 vCPUs (AMD EPYC).", "relaxations with a learned potential, and not DFT (67 atoms): 13 s on one shared H100.", "rev-vdW-DF2 relaxation of a slab, 6 runs (64 to 67 atoms): 18 to 75 s each on 16 vCPUs (AMD EPYC, Intel Xeon).", "rev-vdW-DF2 single point on a slab, with a search for lower electronic states, 4 runs (64 to 67 atoms): 18 to 556 s each on 16 vCPUs (AMD EPYC, Intel Xeon).", "r²SCAN+rVV10 single point on a slab, with a search for lower electronic states, 2 runs (64 to 67 atoms): 67 to 81 s each on 16 vCPUs (AMD EPYC).", "optB88-vdW single point on a slab, with a search for lower electronic states, 2 runs (64 to 67 atoms): 24 to 33 s each on 16 vCPUs (AMD EPYC).", "RPBE single point on a slab, with a search for lower electronic states, 2 runs (64 to 67 atoms): 18 to 53 s each on 16 vCPUs (AMD EPYC, Intel Xeon).", "rev-vdW-DF2 force constants of an adsorbate by finite differences in the DFT code (67 atoms): 149 s on 16 vCPUs (AMD EPYC)."]}